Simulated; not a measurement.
{"material": "amorphous SiO₂/largely crystalline HfO₂ with an oxide layer of 50% Nb and 50% Sc, at 10.9×10¹⁴ cations/cm²", "family": "thinner and thicker dipole layers between amorphous silica and largely crystalline hafnia", "design": {"dopant": "Nb", "codopant": "Sc", "share": 50, "cations": 12}, "added_cations_1e14_per_cm2": {"Nb": 5.44, "Sc": 5.44}, "method": "Learned potentials made this structure. NEP89 quenched the two films, and PET-MAD relaxed them, and then, with every mass set to 25 u, melted the middle of the stack at 5000 K, held it at 3200 K for 4.5 ps, cooled it to 1400 K in 9 ps and then to 100 K, and relaxed it. r²SCAN at 500 eV (PAW, Γ point, dipole correction) then relaxed it for up to 12 steps, towards 0.12 eV/Å. Atoms tagged 0 stayed where the potentials put them, and those tagged 2 moved as one body. The undoped stacks' and crystalline oxides' values were calculated beforehand in the DFT code, with the same PAW files. A threshold shift is the vacuum step of a blank, which is the same stack with a layer of HfO₂, less this stack's. The blank's layer has as many cations as this one. What HSE06 adds to the blank is taken from a blank with eight. No cell was tested for whether bonds still join the silica to the hafnia.", "check_against_measurements": "At this dose the method failed its check. With La, Al and Y, mean shifts from the blank were 0.37 V off, where predicting no shift gives 0.29, though the three came out in the measured order. From the stack with no layer, which wasn't the check's zero, they were 0.20 V off. The measured values were interpolated or scaled from other doses, and the other elements and quantities are unchecked at this one. No measured shift was compared for Nb. Measured with Sc alone, in other stacks: −0.05 V for a whole film of its oxide, with fixed charge taken out (Adachi et al., ECS Transactions 11(4), 157, 2007).", "limits": "There is no silicon channel, gate metal or fixed charge, and the layer was put at the interface by hand. The potentials have no explicit long-range electrostatics. PET-MAD's energies favour large dipoles more than r²SCAN's do, so it probably exaggerates differences between layers. The slab's free faces can set its gap. The melt's height is fixed by an assumed volume for each oxide, which the added thickness mostly repeats.", "note": "This is one small glass. Its step scatters from glass to glass by 0.6 to 1.2 V, depending on the layer, so only the mean of many is a prediction. A state's shares are as the DFT code divides it among the atoms, and another division would give other shares.", "zero_of_the_shifts": "The blank only adds HfO₂ to HfO₂, which should shift nothing, yet its vacuum step lies 0.41 ± 0.05 V from that of the stack with no layer, for an unknown cause. So the zero of these shifts is unsure by about that much, and those from the blank were mostly more negative than the measured ones. This layer's mean shift is negative from the blank and positive from the stack with no layer, so the calculation doesn't show which way it moves a threshold.", "threshold_shift_of_all_cells_V": {"mean": -0.199, "standard_error": 0.065, "cells": 128, "mean_from_the_stack_with_no_layer": 0.211}, "r2SCAN": {"vacuum_step_hafnia_less_silica_eV": -2.583, "slab_gap_eV": 2.76, "highest_filled_state_shares": {"O": 0.95, "Si": 0.02, "Hf": 0.0, "Sc": 0.03, "Nb": 0.0}, "lowest_empty_state_shares": {"O": 0.32, "Si": 0.0, "Hf": 0.02, "Sc": 0.03, "Nb": 0.63}, "threshold_shift_V": 0.856, "largest_force_left_eV_per_angstrom": 0.096, "dopants": {"Nb": {"effective_coordination_number": 4.99, "oxygen_bond_angstrom": 1.939, "share_of_its_oxygens_on_Si": 0.15, "share_of_its_oxygens_on_Hf": 0.46}, "Sc": {"effective_coordination_number": 5.0, "oxygen_bond_angstrom": 2.08, "share_of_its_oxygens_on_Si": 0.3, "share_of_its_oxygens_on_Hf": 0.35}}, "Si_O_Si_bridges": 42, "oxygens_on_one_Si": 12, "O_O_bonds": 0}, "structure_from_the_learned_potentials": {"cell_angstrom": [10.5, 10.5, 30.0], "elements": "O O O Si O Si Si Si Si O O O Si O O Si O O Si O Si O O Si O Si O Si O Si O O O O O Si O O Si O Si O O O O O O Si O O O O O O O Si O Si Si Si Si O Si O O O O O Si O O O O Hf O Hf Hf O O O O O O O O O Hf Hf O O O Hf O Hf O O O O Hf O Hf O O O Hf O Hf Hf O O O O Hf Hf Hf O Hf Hf O Hf O O O Hf Hf Hf O O O Hf O Hf O O O O O O O O Hf O O O Sc Sc O O Nb O Nb O Sc O O Nb Sc O O O Sc O O O O O O O O Nb O O Sc O O O O Nb Nb O", "tags": "101001111001011111000011000010001111110101010010000100011110101101010100221221221222211121211122222122112111212212211112111122121221112121111222111111111111111111111111111111111111", "positions_angstrom": [[2.787, 5.105, 10.044], [8.64, 5.703, 7.306], [1.933, 9.701, 8.874], [5.654, 4.928, 6.496], [6.681, 10.021, 8.605], [6.134, 1.041, 8.901], [9.412, 4.589, 10.713], [2.764, 6.217, 11.294], [1.541, 4.772, 9.051], [6.353, 4.644, 7.942], [8.553, 8.902, 7.187], [1.739, 2.382, 12.089], [1.719, 0.686, 8.287], [8.238, 0.745, 11.796], [9.331, 6.099, 11.303], [9.321, 10.204, 11.157], [4.778, 0.908, 9.77], [0.273, 0.261, 11.52], [2.967, 1.622, 5.717], [2.766, 3.223, 5.406], [8.082, 9.222, 8.685], [2.188, 3.916, 7.775], [7.958, 7.85, 9.603], [1.577, 1.117, 11.138], [8.873, 7.211, 5.158], [7.969, 4.474, 8.152], [9.904, 9.843, 5.146], [2.728, 4.519, 6.36], [1.826, 5.508, 12.423], [0.227, 0.651, 5.687], [0.451, 7.987, 6.528], [4.494, 1.259, 5.224], [8.905, 3.296, 11.598], [9.126, 10.157, 9.529], [8.182, 4.606, 9.681], [2.762, 8.348, 9.174], [1.504, 1.619, 9.579], [9.126, 8.718, 11.754], [8.563, 2.838, 5.764], [2.826, 0.094, 11.316], [8.208, 5.837, 5.735], [7.111, 1.996, 9.83], [2.876, 1.287, 7.312], [5.218, 10.079, 12.005], [8.455, 3.114, 7.378], [5.592, 3.574, 5.63], [4.158, 6.568, 12.039], [9.53, 8.482, 5.974], [0.432, 0.506, 7.303], [6.58, 5.996, 5.687], [1.726, 0.815, 5.025], [2.16, 7.508, 10.437], [4.114, 5.325, 6.621], [0.811, 6.047, 8.314], [7.326, 1.817, 5.349], [8.59, 7.904, 15.853], [0.391, 8.735, 17.462], [4.257, 10.196, 10.698], [4.908, 10.335, 13.584], [1.43, 6.865, 7.062], [7.685, 2.204, 11.369], [1.761, 5.754, 5.911], [8.315, 7.414, 11.174], [0.305, 4.2, 9.971], [8.563, 4.352, 5.079], [7.014, 7.155, 12.07], [5.712, 1.647, 7.463], [4.205, 8.869, 9.752], [5.797, 2.002, 5.892], [7.298, 7.254, 15.136], [2.737, 7.598, 7.692], [9.898, 2.016, 5.383], [8.188, 3.044, 23.161], [9.662, 10.042, 24.546], [6.754, 8.281, 21.262], [9.663, 3.043, 24.546], [1.824, 8.292, 23.443], [8.962, 9.509, 15.556], [0.457, 4.791, 24.914], [2.937, 6.542, 23.158], [6.48, 2.668, 12.406], [5.658, 6.544, 22.964], [8.516, 1.294, 24.974], [3.265, 4.793, 24.972], [8.186, 6.546, 23.162], [1.53, 4.834, 21.247], [5.332, 3.058, 20.871], [0.782, 6.55, 17.044], [0.457, 8.293, 24.917], [2.889, 8.317, 17.747], [5.657, 10.043, 22.965], [5.43, 10.092, 20.862], [4.236, 1.265, 21.149], [0.08, 6.513, 20.885], [0.411, 3.042, 22.958], [5.706, 1.292, 24.921], [2.94, 3.043, 23.158], [8.517, 8.295, 24.975], [4.411, 3.042, 24.548], [4.092, 10.367, 16.258], [7.075, 1.294, 23.45], [3.264, 1.294, 24.971], [4.567, 2.528, 16.111], [9.481, 4.754, 21.111], [7.076, 4.794, 23.448], [1.452, 0.128, 15.348], [5.376, 6.55, 20.827], [0.139, 9.999, 20.846], [0.408, 10.042, 22.959], [6.805, 4.798, 21.232], [0.409, 6.543, 22.959], [8.518, 4.795, 24.974], [8.081, 8.228, 19.503], [7.073, 8.294, 23.451], [1.826, 4.791, 23.443], [1.503, 1.344, 21.319], [2.789, 4.746, 19.595], [2.731, 1.36, 19.657], [10.308, 4.853, 17.27], [4.408, 10.042, 24.549], [1.344, 6.642, 19.222], [3.903, 3.037, 19.372], [2.357, 4.677, 17.584], [8.048, 4.804, 19.549], [1.825, 1.293, 23.442], [9.662, 6.543, 24.546], [9.192, 6.484, 19.356], [5.706, 4.792, 24.918], [1.326, 3.011, 19.369], [4.409, 6.541, 24.548], [5.661, 3.042, 22.964], [8.079, 1.228, 19.502], [9.494, 8.292, 21.053], [4.2, 8.471, 20.775], [3.264, 8.293, 24.97], [4.313, 0.053, 18.975], [0.457, 1.294, 24.914], [6.825, 1.285, 21.163], [1.507, 8.182, 21.29], [9.484, 1.231, 21.049], [0.017, 3.009, 20.904], [2.936, 10.043, 23.159], [8.185, 10.044, 23.162], [5.705, 8.293, 24.924], [2.245, 3.803, 13.207], [3.764, 8.076, 15.878], [1.95, 3.126, 15.287], [3.84, 6.499, 19.438], [10.468, 10.201, 16.48], [6.829, 3.282, 15.289], [6.237, 3.336, 17.197], [2.377, 1.537, 17.522], [5.556, 7.078, 13.323], [4.206, 3.881, 13.898], [4.59, 8.839, 14.125], [2.856, 1.456, 15.741], [6.406, 6.543, 16.886], [1.745, 9.998, 19.56], [2.319, 6.565, 15.756], [8.065, 7.89, 17.434], [0.737, 3.222, 17.371], [10.108, 1.353, 17.23], [9.938, 7.058, 15.676], [6.717, 1.271, 17.462], [6.14, 0.657, 14.284], [9.204, 10.03, 19.257], [5.515, 8.44, 17.156], [9.097, 3.002, 19.3], [6.628, 6.539, 19.241], [2.669, 8.155, 19.528], [4.86, 6.436, 15.378], [6.571, 3.098, 19.21], [3.545, 4.869, 15.928], [4.292, 4.78, 21.127], [3.82, 1.086, 13.897], [7.54, 4.683, 17.433], [5.059, 4.785, 17.318], [5.604, 2.55, 14.097], [5.465, 10.272, 17.518], [6.705, 9.905, 19.248]]}, "structure_after_r2SCAN": {"cell_angstrom": [10.5, 10.5, 30.0], "elements": "O O O Si O Si Si Si Si O O O Si O O Si O O Si O Si O O Si O Si O Si O Si O O O O O Si O O Si O Si O O O O O O Si O O O O O O O Si O Si Si Si Si O Si O O O O O Si O O O O Hf O Hf Hf O O O O O O O O O Hf Hf O O O Hf O Hf O O O O Hf O Hf O O O Hf O Hf Hf O O O O Hf Hf Hf O Hf Hf O Hf O O O Hf Hf Hf O O O Hf O Hf O O O O O O O O Hf O O O Sc Sc O O Nb O Nb O Sc O O Nb Sc O O O Sc O O O O O O O O Nb O O Sc O O O O Nb Nb O", "tags": "101001111001011111000011000010001111110101010010000100011110101101010100221221221222211121211122222122112111212212211112111122121221112121111222111111111111111111111111111111111111", "positions_angstrom": [[2.806, 5.111, 10.006], [8.64, 5.703, 7.306], [1.933, 9.701, 8.873], [5.654, 4.928, 6.496], [6.681, 10.021, 8.605], [6.17, 1.052, 8.876], [9.472, 4.564, 10.669], [2.794, 6.22, 11.242], [1.555, 4.772, 9.026], [6.353, 4.644, 7.942], [8.553, 8.902, 7.187], [1.757, 2.269, 12.108], [1.719, 0.686, 8.287], [8.338, 0.723, 11.778], [9.462, 6.086, 11.223], [9.379, 10.143, 11.138], [4.82, 0.968, 9.76], [0.357, 0.123, 11.514], [2.967, 1.622, 5.717], [2.766, 3.223, 5.406], [8.082, 9.222, 8.685], [2.188, 3.916, 7.775], [8.003, 7.827, 9.556], [1.632, 1.021, 11.128], [8.873, 7.211, 5.158], [7.969, 4.474, 8.152], [9.904, 9.843, 5.146], [2.728, 4.519, 6.36], [1.827, 5.53, 12.355], [0.227, 0.651, 5.687], [0.451, 7.987, 6.528], [4.494, 1.259, 5.224], [8.984, 3.262, 11.55], [9.155, 10.13, 9.522], [8.208, 4.597, 9.68], [2.786, 8.362, 9.14], [1.516, 1.59, 9.6], [9.14, 8.666, 11.742], [8.563, 2.838, 5.764], [2.922, 0.044, 11.285], [8.208, 5.837, 5.735], [7.228, 1.957, 9.75], [2.876, 1.287, 7.312], [5.379, 9.985, 11.826], [8.455, 3.114, 7.378], [5.592, 3.574, 5.63], [4.203, 6.498, 11.97], [9.53, 8.482, 5.974], [0.432, 0.506, 7.303], [6.58, 5.996, 5.687], [1.726, 0.815, 5.025], [2.222, 7.538, 10.428], [4.114, 5.325, 6.621], [0.811, 6.047, 8.314], [7.326, 1.817, 5.349], [8.672, 7.762, 15.521], [0.484, 8.63, 17.074], [4.331, 10.184, 10.597], [5.1, 10.213, 13.402], [1.43, 6.865, 7.062], [7.797, 2.158, 11.275], [1.761, 5.754, 5.911], [8.402, 7.356, 11.089], [0.35, 4.147, 9.934], [8.563, 4.352, 5.079], [7.099, 6.987, 11.924], [5.712, 1.647, 7.463], [4.254, 8.884, 9.629], [5.797, 2.002, 5.892], [7.367, 7.094, 14.844], [2.737, 7.598, 7.692], [9.898, 2.016, 5.383], [8.238, 2.868, 22.827], [9.712, 9.867, 24.212], [6.825, 8.11, 20.94], [9.713, 2.867, 24.212], [1.874, 8.116, 23.109], [9.026, 9.354, 15.186], [0.507, 4.615, 24.58], [2.987, 6.366, 22.824], [6.528, 2.607, 12.23], [5.708, 6.368, 22.63], [8.566, 1.118, 24.64], [3.315, 4.617, 24.638], [8.236, 6.37, 22.828], [1.596, 4.668, 20.913], [5.398, 2.875, 20.546], [0.856, 6.405, 16.704], [0.507, 8.117, 24.582], [2.973, 8.167, 17.444], [5.707, 9.867, 22.631], [5.504, 9.931, 20.526], [4.295, 1.088, 20.844], [0.148, 6.342, 20.549], [0.461, 2.866, 22.624], [5.756, 1.116, 24.587], [2.99, 2.867, 22.824], [8.567, 8.119, 24.641], [4.461, 2.866, 24.214], [4.164, 10.229, 15.993], [7.125, 1.118, 23.116], [3.314, 1.118, 24.637], [4.664, 2.4, 15.89], [9.552, 4.584, 20.79], [7.126, 4.618, 23.114], [1.561, 0.005, 14.971], [5.447, 6.384, 20.494], [0.206, 9.842, 20.511], [0.458, 9.866, 22.625], [6.871, 4.647, 20.918], [0.459, 6.367, 22.625], [8.568, 4.62, 24.64], [8.166, 8.067, 19.179], [7.123, 8.118, 23.117], [1.877, 4.615, 23.109], [1.56, 1.174, 20.985], [2.875, 4.559, 19.275], [2.811, 1.183, 19.321], [10.416, 4.696, 16.905], [4.458, 9.866, 24.215], [1.396, 6.505, 18.882], [3.989, 2.853, 19.05], [2.451, 4.53, 17.299], [8.125, 4.636, 19.241], [1.875, 1.117, 23.108], [9.712, 6.367, 24.212], [9.268, 6.316, 19.028], [5.756, 4.616, 24.584], [1.414, 2.835, 19.039], [4.459, 6.366, 24.214], [5.711, 2.866, 22.63], [8.162, 1.065, 19.177], [9.571, 8.124, 20.724], [4.277, 8.308, 20.444], [3.314, 8.117, 24.636], [4.42, -0.09, 18.665], [0.507, 1.118, 24.58], [6.892, 1.108, 20.841], [1.583, 8.001, 20.969], [9.547, 1.067, 20.732], [0.092, 2.838, 20.56], [2.986, 9.867, 22.825], [8.236, 9.868, 22.828], [5.755, 8.117, 24.589], [2.278, 3.796, 13.051], [3.826, 7.929, 15.596], [2.034, 2.999, 15.066], [3.899, 6.33, 19.14], [10.547, 10.072, 16.071], [6.925, 3.201, 15.043], [6.334, 3.182, 16.918], [2.457, 1.342, 17.217], [5.679, 6.933, 13.182], [4.264, 3.765, 13.691], [4.778, 8.723, 13.938], [2.933, 1.302, 15.428], [6.505, 6.384, 16.616], [1.824, 9.82, 19.251], [2.408, 6.4, 15.453], [8.169, 7.753, 17.11], [0.84, 3.057, 17.019], [10.183, 1.19, 16.872], [10.014, 6.908, 15.34], [6.825, 1.126, 17.185], [6.295, 0.561, 14.12], [9.292, 9.869, 18.938], [5.595, 8.286, 16.871], [9.186, 2.834, 18.977], [6.703, 6.389, 18.915], [2.737, 7.982, 19.217], [4.948, 6.29, 15.168], [6.669, 2.937, 18.929], [3.67, 4.719, 15.692], [4.368, 4.603, 20.799], [3.986, 0.953, 13.678], [7.646, 4.536, 17.161], [5.168, 4.645, 17.093], [5.67, 2.443, 13.89], [5.576, 10.113, 17.198], [6.795, 9.732, 18.921]]}, "run_times": ["melt and quench of 2 cells with the learned potential PET-MAD, 64 runs (180 atoms): 2,268 to 5,567 s each on 4 vCPUs (AMD EPYC, Intel Xeon).", "r²SCAN relaxation, 128 runs (180 atoms): 93 to 1,139 s each on 16 vCPUs (AMD EPYC, Intel Xeon).", "HSE06 single point, 4 runs (180 atoms): 490 to 1,133 s each on 16 vCPUs (AMD EPYC, Intel Xeon)."]}